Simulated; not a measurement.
{"formula": "Ba3ZnTiWO9", "space_group": "P6_3mc", "property": "surface energy and band edges", "of": {"face": "(1 0 -1 0)", "termination": "half a plane of Ba2Zn2, with O at 0.18 Å beneath it as cut"}, "method": {"name": "r²SCAN on a slab, with HSE06 for the band edges that are marked so", "program": "dft", "known_error": "In our tests on ten faces, ionisation energies were on average 0.4 eV off in HSE06 and 0.8 in r²SCAN, and up to 1.1 and 1.7 too low (MgO), and seven faces' affinities 0.3 and 0.4 eV off on average, and up to 0.9 and 1.2; the surface energy is untested."}, "notes": ["The cut leaves half of one plane on each side, and a face that ends in a whole plane can have very different values.", "The cut breaks 24.3 Ba–O (2.87 to 2.95 Å) and 7.3 Zn–O (2.06 to 2.18 Å) bonds per nm², for the two new faces together.", "The slab is bare and stoichiometric. A learned potential (PET-OMat) chose its cut and starting positions, from which r²SCAN relaxed it, with its middle held. A reconstruction may have been missed.", "The values leave out spin–orbit coupling.", "The remaining notes are on the crystal's structure and ground state.", "In a wide-gap oxide of Ti, V, Nb, Ta, Mo or W, the gap in r²SCAN is typically 0 to 15% below the measured edge of absorption, by our tests."], "values": {"surface_energy_J_per_m2": 0.9, "ionisation_energy_eV": 4.82, "electron_affinity_eV": 1.45, "ionisation_energy_hse06_eV": 5.52, "electron_affinity_hse06_eV": 1.11, "gap_at_face_eV": 3.37, "tensile_surface_stress_averaged_over_directions_N_per_m": -0.2, "outer_atoms_move_out_from_slab_middle_A": {"Ba": -0.16, "Zn": -0.61}}, "structure": {"cell": {"a": 5.81, "c": 14.192}, "sites": [["Ba", "2a", 0, 0, 0], ["Ba", "2b", "1/3", "2/3", 0.1476], ["Ba", "2b", "1/3", "2/3", 0.8382], ["Zn", "2a", 0, 0, 0.2413], ["Ti", "2b", "1/3", "2/3", 0.6022], ["W", "2b", "1/3", "2/3", 0.4017], ["O", "6c", 0.1717, 0.8283, 0.662], ["O", "6c", 0.1741, 0.8259, 0.3329], ["O", "6c", 0.4823, 0.5177, 0.4925]], "relaxed_in": "r²SCAN", "starting_structure": "a calculated one from the Materials Project", "slab": {"atoms": 120, "thickness_A": 20.1, "surface_cell": {"a": 5.81, "b": 14.19, "gamma": 90.0}}}, "ground_state": {"method": "r²SCAN", "program": "dft", "energy_above_hull_meV_per_atom": 9, "magnetic_order": "none"}, "run_times": {"this_property": ["The learned potential PET-OMat, first guess at the structure, which DFT may not use (30 atoms): 14 s on 4 vCPUs (AMD EPYC).", "The learned potential PET-OMat, screening and relaxations of candidate slabs, 4 runs: from 2.2 min (at most 128 atoms, 1 face) to 11 min (at most 200 atoms, 5 faces) on 16 vCPUs, summing to 21 min.", "r²SCAN relaxation in a fixed cell, 7 runs (cell with vacuum): from 44 s (60 atoms, 6 k-points, 7 steps) to 14 min (120 atoms, 28 k-points, 6 steps) on 16 vCPUs (Intel Xeon), summing to 34 min.", "r²SCAN single point, 13 runs: from 39 s (60 atoms, 16 k-points) to 16 min (120 atoms, 60 k-points, cell with vacuum) on 16 vCPUs (Intel Xeon), summing to 45 min.", "r²SCAN single point, 2 runs (30 atoms): 49 s (36 k-points) and 58 s (40 k-points) on 4 vCPUs (Intel Xeon).", "r²SCAN single point with band energies, 3 runs (cell with vacuum): from 6.7 min (120 atoms, 8 k-points, bands at 18 k-points) to 22 min (120 atoms, 60 k-points, bands at 18 k-points) on 16 vCPUs (Intel Xeon), summing to 41 min.", "r²SCAN single point with band energies (30 atoms, 32 k-points, bands at 1 k-point): 28 s on 4 vCPUs (Intel Xeon).", "HSE06 single point, 4 runs: from 83 s (30 atoms, 32 k-points) to 4.2 min (120 atoms, 2 k-points, cell with vacuum) on 16 vCPUs (Intel Xeon), summing to 13 min.", "Together these used 41 vCPU-hours.", "These runs were for 3 cuts of its faces together."]}}